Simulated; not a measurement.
{"formula": "Ba2Eu3Cu2Mn2O12", "space_group": "I4/mmm", "property": "Bader charges", "method": {"name": "r²SCAN+U (U = 3 eV on Cu and 1.7 eV on Mn), with Bader's analysis of the density", "program": "our DFT code", "known_error": "In our tests on over 100 crystals, our DFT code's and VASP's mean charges of an element differed by 0.01 e in the median, and by about 0.3 e at most, in perchlorates, where our DFT code's match a calculation with all the electrons."}, "notes": ["Sites are numbered by element in the order of the structure's list, and are given only where an element's atoms differ by 0.05 e or more.", "A Bader charge is not an oxidation state: in a salt it's usually smaller, and in an alloy it also counts how the atoms share the space.", "Our own script averages the atoms' charges, and gives any maximum of the density on a bond between two like atoms of a non-metal or metalloid to those atoms.", "The remaining notes are on the crystal's structure and ground state.", "r²SCAN can make the volume of a compound of divalent Eu 5% too small. It also binds trivalent Eu too weakly, by about 0.6 eV for each Eu atom beyond its usual error, in our test against measurement.", "r²SCAN+U can choose the wrong magnetic order, or give one to a crystal that really has none."], "caution": "Some of these results are doubtful; see the notes after them.", "values": {"mean_charges_e": null}, "structure": {"cell": {"a": 3.866, "c": 35.562}, "sites": [["Ba", "4e", 0, 0, 0.1036], ["Eu", "2a", 0, 0, 0], ["Eu", "4e", 0, 0, 0.2121], ["Cu", "4e", 0, 0, 0.4522], ["Mn", "4e", 0, 0, 0.3343], ["O", "4e", 0, 0, 0.2772], ["O", "4e", 0, 0, 0.3855], ["O", "8g", 0, 0.5, 0.0417], ["O", "8g", 0, 0.5, 0.17]], "relaxed_in": "r²SCAN+U (U = 3 eV on Cu and 1.7 eV on Mn)", "starting_structure": "a measured one from the Crystallography Open Database"}, "ground_state": {"method": "r²SCAN+U", "program": "our DFT code", "energy_above_hull_meV_per_atom": 10, "magnetic_order": "antiferromagnetic"}, "notes_on_the_results": {"notes": ["A run for this analysis departs from the ground state's: the energy differs by over 25 meV per atom and a moment differs by 6.02 μB. So one of the two isn't converged, or they are in different states. For that reason its figures, which follow, don't count as the crystal's values.", "Bader charges, in e, as each element's mean: Ba +1.58, Eu +2.02, Cu +1.12, Mn +1.92 and O −1.28.", "Where an element's atoms differ, their charges by site are: Eu1 +2.07, Eu2 +2.00, O1 −1.37, O2 −1.24, O3 −1.27 and O4 −1.26.", "The atoms' regions have mean volumes, in Å³, of: Ba 21.3, Eu 15.1, Cu 9.8, Mn 6.8 and O 12.1.", "The remaining notes are on the crystal's structure and ground state.", "Its Eu has a moment of about 6 μB, which marks it as trivalent, or nearly so. The real trivalent ion has no moment in its ground state, since its orbital moment, which is left out here, cancels its spin. r²SCAN+U also puts its one empty majority-spin 4f level at or just above the Fermi level, which closes any real gap or makes it far too narrow.", "In its magnetic order, a distortion strains the crystal by up to 0.3% and shifts atoms by up to 0.02 Å, which is averaged out in the structure that is given.", "r²SCAN puts europium's filled 4f states too high, which often closes a gap. In that functional the crystal's electrons nearly fill whole bands, so the real one may well be a semiconductor."]}, "run_times": {"this_property": ["Our DFT code, r²SCAN+U single point with Bader charges, with its SCF unconverged (42 atoms, 196 k-points, spin-polarised): 23 min on 16 vCPUs (AMD EPYC).", "Our DFT code, r²SCAN+U single point with Bader charges (42 atoms, 196 k-points, spin-polarised): 2.6 h on 32 vCPUs (AMD EPYC).", "Together these used 89 vCPU-hours."]}}